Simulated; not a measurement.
{"material": "amorphous SiO₂/largely crystalline HfO₂ with an oxide layer of 75% Tc and 25% Ge", "family": "dipole layers between amorphous silica and largely crystalline hafnia", "design": {"dopant": "Ge", "codopant": "Tc", "share": 75}, "added_cations_1e14_per_cm2": {"Ge": 1.81, "Tc": 5.44}, "method": "Learned potentials made this structure. NEP89 quenched the two films, and PET-MAD relaxed them, and then, with every mass set to 25 u, melted the middle of the stack at 5000 K, held it at 3200 K for 4.5 ps, cooled it to 1400 K in 9 ps and then to 100 K, and relaxed it. r²SCAN at 500 eV (PAW, Γ point, dipole correction) then relaxed it for up to 12 steps, towards 0.12 eV/Å. Atoms tagged 0 stayed where the potentials put them, and those tagged 2 moved as one body. The undoped stacks' and crystalline oxides' values were calculated beforehand in the DFT code, with the same PAW files. A threshold shift is the vacuum step of a blank, which is the same stack with a layer of HfO₂, less this stack's. In trials with Tc alone, no chain of bonds joined the silica to the hafnia in 8 of 11 cells. The shift of such a cell is that of two separate faces with the oxide between them, and not of a bonded gate stack.", "check_against_measurements": "This method missed its check: for six elements, differences between mean shifts were 0.32 V off, where 0.25 was allowed and predicting no change gives 0.44. That supports a large change's direction, and not its size. The other quantities are unchecked. No measured shift was compared for Ge. No measured shift was compared for Tc.", "limits": "There is no silicon channel, gate metal or fixed charge, and the layer was put at the interface by hand. The potentials have no explicit long-range electrostatics. PET-MAD's energies favour large dipoles more than r²SCAN's do, so it probably exaggerates differences between layers. The slab's free faces can set its gap. The melt's height is fixed by an assumed volume for each oxide, which the added thickness mostly repeats.", "note": "This is one small glass. Its step scatters from glass to glass by 0.6 to 1.2 V, depending on the layer, so only the mean of many is a prediction. A state's shares are as the DFT code divides it among the atoms, and another division would give other shares.", "zero_of_the_shifts": "The blank only adds HfO₂ to HfO₂, which should shift nothing, yet its vacuum step lies 0.26 ± 0.05 V from that of the stack with no layer, for an unknown cause. So the zero of these shifts is unsure by about that much, and those from the blank were mostly more negative than the measured ones.", "r2SCAN": {"vacuum_step_hafnia_less_silica_eV": -3.01, "slab_gap_eV": 0.892, "highest_filled_state_shares": {"O": 0.96, "Si": 0.04, "Hf": 0.0, "Tc": 0.0, "Ge": 0.0}, "lowest_empty_state_shares": {"O": 0.47, "Si": 0.0, "Hf": 0.02, "Tc": 0.51, "Ge": 0.0}, "threshold_shift_V": 1.391, "largest_force_left_eV_per_angstrom": 0.174, "dopants": {"Ge": {"effective_coordination_number": 4.93, "oxygen_bond_angstrom": 1.817, "share_of_its_oxygens_on_Si": 0.0, "share_of_its_oxygens_on_Hf": 1.0}, "Tc": {"effective_coordination_number": 3.96, "oxygen_bond_angstrom": 1.719, "share_of_its_oxygens_on_Si": 0.0, "share_of_its_oxygens_on_Hf": 0.46}}, "Si_O_Si_bridges": 48, "oxygens_on_one_Si": 0, "O_O_bonds": 0}, "structure_from_the_learned_potentials": {"cell_angstrom": [10.5, 10.5, 32.0], "elements": "O O O O O O Si Si O Si Si O Si Si O O O Si O O O O O Si O Si O O O O O O Si O O Si Si Si O Si O O O O Si O O O Si O O Si Si Si O Si O O O Si O Si O O O Si O O O Si O O O Hf O Hf O O Hf O O O O O Hf Hf O O O O O O Hf O Hf O O O O Hf O O O O O O Hf Hf Hf Hf O O Hf O O O Hf Hf O O O Hf O O O Hf Hf Hf O Hf O O O Hf Hf O O Hf O O O O O Hf O O Tc O O O O O O O Tc O Ge O O O O O Tc O Tc Tc O Tc O Ge O O O O O O O", "tags": "010010110101110000001111100001100101110110010101000011100010001111111111211221122212122212112112111122211112121122222122212122222121121112112111111111111111111111111111111111111", "positions_angstrom": [[6.141, 8.973, 7.537], [10.182, 3.791, 12.024], [9.391, 1.949, 9.297], [10.166, 5.298, 6.491], [0.843, 7.657, 10.075], [6.963, 2.756, 8.65], [8.33, 3.194, 9.4], [0.849, 10.003, 13.11], [1.742, 6.793, 5.719], [4.506, 8.752, 10.701], [8.683, 5.002, 7.097], [8.888, 0.403, 11.362], [8.614, 3.598, 12.352], [3.594, 9.879, 13.281], [5.403, 3.307, 6.692], [3.148, 7.397, 7.896], [1.824, 9.548, 8.221], [3.17, 6.574, 6.492], [3.683, 3.306, 8.67], [4.172, 9.455, 9.287], [5.932, 9.203, 11.349], [8.407, 2.234, 13.221], [9.176, 6.886, 11.495], [3.342, 3.549, 10.222], [4.483, 7.15, 10.447], [0.199, 6.823, 6.242], [8.494, 9.266, 6.813], [4.538, 7.1, 5.763], [6.724, 8.22, 5.242], [3.332, 2.101, 10.926], [2.064, 3.306, 12.844], [7.877, 6.436, 6.876], [0.592, 8.653, 8.807], [1.862, 4.209, 10.438], [10.077, 9.801, 9.291], [9.036, 0.418, 9.769], [0.266, 7.265, 11.551], [6.372, 9.03, 12.925], [7.638, 0.006, 9.052], [7.741, 6.375, 12.079], [4.992, 9.234, 13.806], [3.407, 5.007, 6.743], [8.854, 4.558, 8.671], [1.082, 5.98, 12.177], [5.357, 8.448, 6.18], [7.996, 4.991, 12.934], [4.016, 9.436, 6.522], [3.697, 1.02, 13.24], [8.147, 7.855, 6.031], [7.968, 3.675, 6.412], [6.979, 1.038, 6.704], [7.304, 10.127, 7.525], [2.593, 1.82, 12.343], [5.294, 5.775, 10.174], [7.402, 10.202, 13.361], [4.506, 4.257, 7.659], [0.11, 7.644, 7.644], [5.345, 5.358, 8.572], [7.05, 7.54, 12.996], [3.329, 9.028, 7.971], [9.567, 7.525, 5.264], [6.842, 2.643, 7.04], [7.892, 3.386, 10.923], [0.372, 6.752, 18.772], [3.389, 9.214, 11.787], [8.661, 0.637, 12.951], [4.469, 4.549, 10.857], [2.158, 9.624, 14.037], [6.764, 6.005, 10.817], [1.18, 4.366, 11.914], [0.425, 8.616, 12.411], [1.363, 0.756, 12.161], [10.391, 3.613, 26.756], [4.454, 5.61, 18.864], [6.833, 7.96, 22.666], [10.389, 10.303, 25.231], [5.14, 9.185, 24.943], [2.929, 2.517, 21.696], [1.688, 6.723, 22.596], [5.139, 6.463, 24.744], [5.14, 3.933, 24.934], [6.887, 3.614, 26.753], [7.858, 7.732, 20.463], [8.639, 9.188, 24.938], [5.182, 1.629, 22.71], [6.889, 5.052, 25.224], [10.392, 6.419, 26.696], [10.387, 1.17, 26.707], [4.893, 8.496, 21.051], [1.638, 9.183, 24.939], [10.364, 5.38, 23.1], [0.112, 2.594, 22.75], [1.638, 7.711, 26.328], [6.745, 0.083, 22.985], [4.951, 6.934, 22.639], [8.64, 3.938, 24.942], [5.476, 3.147, 14.789], [1.876, 8.208, 20.994], [8.481, 7.933, 17.983], [6.675, 9.539, 21.233], [5.147, 1.212, 24.747], [8.639, 6.466, 24.741], [3.386, 8.859, 26.758], [8.67, 10.321, 21.213], [1.747, 5.069, 21.291], [1.87, 1.831, 18.649], [7.102, 3.987, 21.402], [1.639, 2.464, 26.332], [8.517, 6.744, 22.603], [5.139, 7.712, 26.33], [8.98, 10.134, 16.313], [8.796, 2.813, 21.13], [10.391, 5.05, 25.224], [3.39, 6.417, 26.7], [1.644, 6.46, 24.742], [10.388, 8.861, 26.755], [3.389, 10.298, 25.23], [0.071, 9.44, 21.114], [6.888, 6.42, 26.699], [6.89, 8.862, 26.756], [8.64, 1.218, 24.747], [1.671, 1.251, 22.704], [1.641, 3.931, 24.938], [7.248, 1.609, 16.958], [3.39, 3.611, 26.755], [3.39, 5.049, 25.225], [8.638, 7.716, 26.326], [5.141, 2.466, 26.329], [3.392, 1.169, 26.699], [8.774, 1.385, 22.588], [1.635, 1.211, 24.75], [8.747, 5.364, 21.115], [6.367, 5.33, 19.929], [6.89, 10.304, 25.232], [3.51, 1.576, 19.81], [3.057, 2.826, 16.059], [3.577, 7.398, 18.806], [8.64, 2.465, 26.333], [6.94, 10.318, 19.098], [10.459, 10.482, 23.075], [6.894, 1.171, 26.707], [5.257, 0.805, 20.891], [6.923, 5.355, 22.988], [10.379, 4.131, 21.433], [4.212, 5.965, 20.985], [9.38, 7.615, 15.254], [6.543, 1.397, 18.445], [6.822, 8.528, 15.756], [0.222, 9.596, 19.034], [9.723, 1.508, 18.198], [8.498, 5.378, 18.341], [5.136, 3.542, 21.907], [0.101, 4.983, 16.661], [7.082, 2.514, 22.876], [8.422, 8.544, 16.29], [1.045, 0.23, 16.629], [3.371, 8.559, 20.057], [0.235, 3.996, 19.36], [9.984, 0.117, 13.75], [6.132, 6.931, 18.116], [3.299, 7.777, 23.135], [3.246, 10.141, 19.387], [0.76, 5.222, 18.18], [1.25, 0.53, 20.921], [0.641, 0.618, 18.193], [4.275, 3.933, 15.671], [3.811, 3.752, 19.708], [7.555, 6.568, 19.049], [4.821, 1.55, 18.174], [3.503, 4.317, 21.467], [6.936, 2.728, 19.46], [3.465, 0.375, 23.14], [10.282, 7.794, 22.322], [3.395, 5.183, 23.134], [2.481, 5.175, 17.985], [3.61, 5.168, 14.737], [5.02, 4.619, 17.183]]}, "structure_after_r2SCAN": {"cell_angstrom": [10.5, 10.5, 32.0], "elements": "O O O O O O Si Si O Si Si O Si Si O O O Si O O O O O Si O Si O O O O O O Si O O Si Si Si O Si O O O O Si O O O Si O O Si Si Si O Si O O O Si O Si O O O Si O O O Si O O O Hf O Hf O O Hf O O O O O Hf Hf O O O O O O Hf O Hf O O O O Hf O O O O O O Hf Hf Hf Hf O O Hf O O O Hf Hf O O O Hf O O O Hf Hf Hf O Hf O O O Hf Hf O O Hf O O O O O Hf O O Tc O O O O O O O Tc O Ge O O O O O Tc O Tc Tc O Tc O Ge O O O O O O O", "tags": "010010110101110000001111100001100101110110010101000011100010001111111111211221122212122212112112111122211112121122222122212122222121121112112111111111111111111111111111111111111", "positions_angstrom": [[6.141, 8.973, 7.537], [10.191, 3.775, 12.017], [9.391, 1.949, 9.297], [10.166, 5.298, 6.491], [0.853, 7.661, 10.078], [6.963, 2.756, 8.65], [8.331, 3.193, 9.394], [0.858, 9.995, 13.109], [1.742, 6.793, 5.719], [4.515, 8.751, 10.692], [8.683, 5.002, 7.097], [8.903, 0.389, 11.363], [8.623, 3.591, 12.343], [3.611, 9.88, 13.278], [5.403, 3.307, 6.692], [3.148, 7.397, 7.896], [1.824, 9.548, 8.221], [3.17, 6.574, 6.492], [3.683, 3.306, 8.67], [4.172, 9.455, 9.287], [5.944, 9.21, 11.336], [8.42, 2.225, 13.218], [9.18, 6.887, 11.485], [3.346, 3.546, 10.22], [4.491, 7.149, 10.455], [0.199, 6.823, 6.242], [8.494, 9.266, 6.813], [4.538, 7.1, 5.763], [6.724, 8.22, 5.242], [3.339, 2.103, 10.94], [2.073, 3.313, 12.856], [7.877, 6.436, 6.876], [0.592, 8.653, 8.807], [1.864, 4.199, 10.44], [10.077, 9.801, 9.291], [9.038, 0.417, 9.763], [0.271, 7.263, 11.544], [6.386, 9.028, 12.901], [7.638, 0.006, 9.052], [7.749, 6.369, 12.066], [5.015, 9.232, 13.801], [3.407, 5.007, 6.743], [8.854, 4.558, 8.671], [1.078, 5.975, 12.178], [5.357, 8.448, 6.18], [8.016, 4.991, 12.931], [4.016, 9.436, 6.522], [3.7, 1.025, 13.256], [8.147, 7.855, 6.031], [7.968, 3.675, 6.412], [6.979, 1.038, 6.704], [7.304, 10.127, 7.525], [2.599, 1.825, 12.351], [5.293, 5.771, 10.172], [7.422, 10.186, 13.37], [4.506, 4.257, 7.659], [0.11, 7.644, 7.644], [5.345, 5.358, 8.572], [7.066, 7.538, 12.992], [3.329, 9.028, 7.971], [9.567, 7.525, 5.264], [6.842, 2.643, 7.04], [7.896, 3.383, 10.92], [0.778, 6.802, 19.113], [3.408, 9.224, 11.787], [8.676, 0.63, 12.945], [4.466, 4.55, 10.861], [2.173, 9.617, 14.034], [6.764, 5.997, 10.819], [1.183, 4.362, 11.912], [0.428, 8.606, 12.422], [1.368, 0.757, 12.173], [10.743, 3.705, 27.38], [4.737, 5.46, 19.403], [7.272, 8.009, 23.088], [10.741, 10.395, 25.855], [5.492, 9.277, 25.568], [3.279, 2.576, 22.398], [2.056, 6.775, 23.198], [5.491, 6.555, 25.369], [5.492, 4.025, 25.559], [7.24, 3.706, 27.378], [8.001, 7.902, 20.635], [8.991, 9.28, 25.562], [5.507, 1.698, 23.314], [7.242, 5.144, 25.849], [10.744, 6.511, 27.32], [10.739, 1.262, 27.332], [5.235, 8.492, 21.616], [1.991, 9.275, 25.563], [10.718, 5.46, 23.734], [0.435, 2.653, 23.298], [1.991, 7.803, 26.952], [7.074, 0.163, 23.561], [5.338, 6.956, 23.2], [8.992, 4.03, 25.566], [5.731, 3.07, 15.293], [2.2, 8.205, 21.55], [8.593, 7.908, 18.081], [6.973, 9.637, 21.757], [5.499, 1.304, 25.371], [8.992, 6.558, 25.366], [3.739, 8.951, 27.382], [9.019, 10.378, 21.82], [2.076, 5.117, 21.931], [2.066, 1.687, 19.124], [7.413, 4.087, 21.957], [1.992, 2.556, 26.957], [8.902, 6.782, 23.286], [5.491, 7.804, 26.955], [8.843, 10.214, 16.458], [9.101, 2.894, 21.698], [10.744, 5.142, 25.849], [3.742, 6.509, 27.324], [1.996, 6.552, 25.366], [10.74, 8.953, 27.379], [3.742, 10.39, 25.854], [0.477, 9.543, 21.733], [7.241, 6.512, 27.323], [7.242, 8.954, 27.381], [8.993, 1.31, 25.371], [2.022, 1.346, 23.362], [1.994, 4.023, 25.562], [7.343, 1.768, 17.581], [3.743, 3.703, 27.379], [3.743, 5.141, 25.849], [8.991, 7.808, 26.951], [5.493, 2.558, 26.953], [3.744, 1.261, 27.324], [9.072, 1.463, 23.162], [1.988, 1.303, 25.374], [9.057, 5.45, 21.791], [6.703, 5.444, 20.39], [7.242, 10.396, 25.856], [3.624, 1.427, 20.49], [3.284, 2.758, 16.508], [3.869, 7.248, 19.416], [8.992, 2.557, 26.958], [7.181, 10.446, 19.686], [10.837, 10.556, 23.648], [7.246, 1.263, 27.331], [5.479, 0.822, 21.515], [7.217, 5.453, 23.618], [10.687, 4.222, 22.018], [4.59, 5.955, 21.588], [9.528, 7.783, 15.34], [6.673, 1.514, 19.07], [6.883, 8.354, 15.877], [0.364, 9.864, 19.666], [9.963, 1.625, 18.269], [8.875, 5.521, 18.983], [5.476, 3.608, 22.509], [0.348, 4.843, 17.208], [7.418, 2.607, 23.46], [8.47, 8.573, 16.378], [1.239, -0.036, 17.05], [3.718, 8.48, 20.602], [0.572, 4.08, 19.969], [9.991, 0.102, 13.766], [6.309, 6.802, 18.368], [3.674, 7.806, 23.703], [3.656, 10.042, 19.886], [1.073, 5.207, 18.667], [1.89, 0.498, 21.565], [0.788, 0.64, 18.497], [4.556, 3.834, 16.219], [4.017, 3.724, 20.34], [7.738, 6.709, 19.331], [4.951, 1.564, 18.832], [3.829, 4.351, 22.078], [7.097, 2.804, 20.135], [3.811, 0.446, 23.809], [10.594, 7.878, 22.868], [3.736, 5.242, 23.757], [2.781, 5.051, 18.44], [3.98, 5.188, 15.404], [5.311, 4.345, 17.812]]}, "run_times": ["melt and quench of 2 cells with the learned potential PET-MAD, 64 runs (177 atoms): 2,318 to 9,558 s each on 4 vCPUs (AMD EPYC, Intel Xeon).", "r²SCAN relaxation, 124 runs (177 atoms): 171 to 2,116 s each on 16 vCPUs (AMD EPYC, Intel Xeon).", "HSE06 single point, 3 runs (177 atoms): 938 to 993 s each on 16 vCPUs (AMD EPYC)."]}